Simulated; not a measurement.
{"formula": "La2SnTe4", "space_group": "C2/m", "property": "Bader charges", "method": {"name": "r²SCAN+rVV10, with Bader's analysis of the density", "program": "our DFT code", "known_error": "In our tests on over 100 crystals, our DFT code's and VASP's mean charges of an element differed by 0.01 e in the median, and by about 0.3 e at most, in perchlorates, where our DFT code's match a calculation with all the electrons."}, "notes": ["A Bader charge is not an oxidation state: in a salt it's usually smaller, and in an alloy it also counts how the atoms share the space.", "Our own script averages the atoms' charges, and gives any maximum of the density on a bond between two like atoms of a non-metal or metalloid to those atoms.", "The values leave out spin–orbit coupling.", "The remaining notes are on the crystal's structure and ground state.", "Without spin–orbit coupling, a narrow gap in r²SCAN+rVV10 of a compound of Sb, Te, Hg or Tl can be too wide as well as too narrow."], "values": {"mean_charges_e": {"La": 1.73, "Sn": 0.76, "Te": -1.06}, "mean_basin_volumes_Å3": {"La": 24.1, "Sn": 26.0, "Te": 48.8}}, "structure": {"cell": {"a": 16.287, "b": 4.597, "c": 8.131, "beta": 117.43}, "sites": [["La", "4i", 0.2724, 0, 0.2823], ["Sn", "2a", 0, 0, 0], ["Te", "4i", 0.1181, 0, 0.4348], ["Te", "4i", 0.3646, 0, 0.0074]], "relaxed_in": "r²SCAN+rVV10", "starting_structure": "a calculated one from the Alexandria database"}, "ground_state": {"method": "r²SCAN+rVV10", "program": "our DFT code", "energy_above_hull_meV_per_atom": 126, "magnetic_order": "none"}, "run_times": {"this_property": ["Our DFT code, r²SCAN+rVV10 single point with Bader charges (7 atoms, 144 k-points): 31 s on 4 vCPUs (AMD EPYC)."]}}